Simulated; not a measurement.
{"formula": "K2Y4Cu4S9", "space_group": "C2/m", "property": "refractive index and optical absorption", "method": {"name": "r²SCAN by independent particles, moved to HSE06's gap, without excitons, local fields, phonons or spin–orbit coupling", "program": "dft", "known_error": "In our tests on 54 crystals with direct gaps over 1.2 eV, it missed the refractive index measured below the gap by 3% on average, while Abbe numbers were about a quarter too high, and absorption near the edge was often only half the measured."}, "notes": ["The onsets share the error of HSE06's gap. In our tests on 80 compounds of Cu or Ag, HSE06 missed the measured gap by 0.35 eV on average, and was usually too narrow.", "Coordinates of k are in the reciprocal axes of the conventional cell.", "The remaining notes are on the crystal's structure and ground state.", "r²SCAN puts Cu's and Ag's filled d levels too high, so such a compound's gap is typically 0.6 to 1.1 eV too narrow, and can close."], "caution": "Some of these results are doubtful; see the notes after them.", "structure": {"cell": {"a": 13.697, "b": 3.939, "c": 15.871, "beta": 109.64}, "sites": [["K", "4i", 0.0281, 0, 0.7687], ["Y", "4i", 0.234, 0, 0.6047], ["Y", "4i", 0.3451, 0, 0.9459], ["Cu", "4i", 0.2462, 0, 0.2285], ["Cu", "4i", 0.4323, 0, 0.5396], ["S", "2a", 0, 0, 0], ["S", "4i", 0.1363, 0, 0.425], ["S", "4i", 0.3005, 0, 0.1039], ["S", "4i", 0.3486, 0, 0.7785], ["S", "4i", 0.3904, 0, 0.3732]], "relaxed_in": "r²SCAN", "starting_structure": "a guess, made by putting other elements into another crystal's structure, and relaxing or resizing it with learned potentials"}, "values": {"refractive_index_at_long_wavelengths": 2.46, "electronic_permittivity": 6.04, "refractive_index_at_589_nm": 2.66, "refractive_index_at_589_nm_by_polarisation": {"at 21° from a": 2.59, "along b": 2.62, "at 41° from c": 2.76}, "birefringence_at_long_wavelengths": 0.108, "birefringence_at_589_nm": 0.173, "abbe_number": null, "onset_of_direct_absorption_at_1_per_μm_eV": 2.9, "onset_above_band_gap_eV": 1.09, "onset_of_direct_absorption_at_10_per_μm_eV": 3.41, "direct_absorption_at_589_nm_per_μm": 0.1, "efficiency_of_an_ideal_solar_cell_0.5_μm_thick_by_direct_absorption_percent": 8.5}, "ground_state": {"method": "r²SCAN", "program": "dft", "energy_above_hull_meV_per_atom": 4, "magnetic_order": "none"}, "notes_on_the_results": {"notes": ["Every transition is moved up by 0.82 eV, which makes the least direct gap 2.02 eV, as in HSE06. The band gap in HSE06 is 1.82 eV, and without phonons nothing is absorbed between the two.", "The transition across r²SCAN's least direct gap, at the zone-boundary point k = (1, 0, 0), is forbidden or nearly so: its Kane energy 2|p|²/m is under 0.01 eV. The first transition at that point whose mean Kane energy is 1 eV or more lies 1.48 eV higher.", "Direct absorption that is under 1 per μm, but can still matter in a thick piece, begins at the least direct gap of 2.02 eV.", "Some polarisation reaches 1 per μm at 2.14 eV, but from 2.46 to 2.87 eV none does, and only at 3.02 eV do they all. The first polarisation lies at 43° from a and the last along b, 90° apart. In between, the strongest absorption falls back to 0.61 per μm, at 2.80 eV.", "Up to 9 eV, the mean ε₂, smoothed by 0.1 eV, has peaks of 7.1 at 4.5 eV and 6.6 at 8.5 eV.", "Light of 589 nm lies above the direct gap, so the index there is the real part of a complex one, which we haven't tested and which can change fast with the wavelength. The mean index rises by 0.1528 from 656 to 486 nm, for an Abbe number of 10.9, which doesn't count, since the crystal absorbs at or near those wavelengths.", "Sunlight (AM1.5G) offers 19.2 mA/cm² above the band gap of 1.82 eV, of which a film 500 nm thick on a mirror, with no reflection at its front, absorbs 6.2 by direct transitions. With only the radiative loss of a perfect absorber with that gap, a film's efficiency would be 8.5%.", "A weaker band lies below the main absorption, and the onset at 1 per μm may be either's."]}, "run_times": {"this_property": ["HSE06 single point with band energies (19 atoms, 48 k-points, bands at 3 k-points): 38 s on 32 vCPUs (Intel Xeon).", "r²SCAN single point with independent-particle optics (19 atoms, 54 k-points, 193 bands, k·p interpolation between the k-points): 5.1 min on 4 vCPUs (Intel Xeon).", "r²SCAN single point with independent-particle optics (19 atoms, 54 k-points, 1 k-point for the optics, 48 empty bands): 70 s on 4 vCPUs (Intel Xeon).", "Together these used 45 vCPU-minutes."]}}